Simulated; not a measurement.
{"formula": "Zr4ZnAlN2", "space_group": "P-6m2", "property": "optical response and colour of a metal", "method": {"name": "r²SCAN", "program": "dft", "known_error": "In our tests on 21 metals, its reflectance near 633 nm missed the measured one by 4 percentage points in the median, but by 19 to 28 in copper, TiN and AuAl₂, and in an earlier test by 38 in VN."}, "notes": ["The spectrum is that of independent particles, without local fields or spin–orbit coupling. The free electrons' damping isn't calculated, but taken as 0.1 eV. The transitions between bands are smeared by 0.1 eV, and their lifetimes, which would smooth peaks and dips, are left out.", "A reflectance is a flat surface's at normal incidence, and the colour is that of its mirror reflection in daylight. They and ε are means over polarisations. The film is free-standing and has that mean ε, and the sunlight is AM1.5G. The sphere is far smaller than the wavelength, and a value for a range is a mean over photon energy. The dip is the lowest clear local minimum from 390 to 750 nm, and its place is only rough.", "The lowest plasmon is taken as the first energy at which ε₁ rises through zero with an ε₂ under 2, or under 5 if that zero is sharp. The strongest peak of energy loss can lie far higher. Over 8 eV ε₁ often grazes zero, so the plasmon can be many eV wide, and another zero could have counted. Its energy hasn't been tested against measurement."], "structure": {"cell": {"a": 3.265, "c": 14.139}, "sites": [["Zr", "2g", 0, 0, 0.3364], ["Zr", "2h", "1/3", "2/3", 0.1582], ["Zn", "1a", 0, 0, 0], ["Al", "1d", "1/3", "2/3", 0.5], ["N", "2i", "2/3", "1/3", 0.2452]], "relaxed_in": "r²SCAN", "starting_structure": "a calculated one from the Open Quantum Materials Database"}, "values": {"unscreened_plasma_energy_of_free_electrons_eV": 2.75, "least_unscreened_plasma_energy_over_polarisations_eV": 2.28, "polarisation_of_plasmon_and_onset": "across c", "lowest_plasmon_eV": 15.08, "interband_onset_eV": null, "reflectance_percent": {"450 nm": 53, "550 nm": 50, "633 nm": 49, "650 nm": 50}, "permittivity_at_633_nm": {"ε1": 2.3, "ε2": 17}, "dip_in_reflectance": {"wavelength_nm": 600, "reflectance_percent": 49}, "interband_ε2": {"0.5 eV": 48, "0.75 eV": 34, "1 eV": 39, "1.25 eV": 38, "1.5 eV": 25, "2 eV": 17, "3 eV": 13, "5 eV": 6.8}, "colour_CIELAB": {"L*": 76, "a*": 0, "b*": -3, "C*": 3}, "sunlight_absorbed_by_an_opaque_piece_percent": 44, "daylight_through_a_10_nm_film_percent": 25, "width_of_hyperbolic_range_eV": 0.0, "absorption_of_a_small_sphere_in_water_um2_per_um3": {"400 to 700 nm": 15, "700 to 1350 nm": 5.1}, "mean_interband_ε2_from_800_to_2500_nm": 36}, "ground_state": {"method": "r²SCAN", "program": "dft", "energy_above_hull_meV_per_atom": 87, "magnetic_order": "none"}, "notes_on_the_results": {"notes": ["The free electrons' plasma energy is 2.75 eV (3.0 across c and 2.3 along c). The plasmon is given for light polarised across c, where the crystal conducts best. That polarisation's ε₁ first rises through zero at 0.63 eV, but with an ε₂ of 37 that is too damped to count as a plasmon. The lowest zero that is sharp, or has little loss, is the plasmon at 15.08 eV.", "Up to 8 eV, the mean ε₂ of the transitions between bands has a local peak of 9.3 at 6.0 eV. For light polarised across c, the ε₂ of the transitions between bands is already over 1 at 0.3 eV, the lowest energy that is looked at, so no onset is given. A clear window, in which it stays under 1 just above the plasmon, is looked for only where the plasmon lies under 5 eV.", "Between 0.5 and 5 eV, a small sphere of it in water absorbs with its most prominent peak at 4.24 eV, where its cross-section for each volume is 56 μm² per μm³ and ε is −0.74 + 5.6i for the polarisation that absorbs most. The sphere's plasmon needs ε₁ near −3.5 and a small ε₂.", "From 6.01 eV to 6.58 eV, ε₁ is negative for one polarisation and positive for another, and that is the widest of several such stretches. But to count as hyperbolic it has to be larger in size than ε₂ in both, and no such range is 0.05 eV wide. Within that stretch it comes nearest at 6.18 eV, where ε is −1.4 + 8.7i across c and 1.5 + 8.8i along c."]}, "run_times": {"this_property": ["r²SCAN single point with independent-particle optics (8 atoms, 507 k-points, 98 bands, k·p interpolation between the k-points): 59 s on 4 vCPUs (AMD EPYC)."]}}